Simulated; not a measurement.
{"material": "amorphous SiO₂/largely crystalline HfO₂ with an oxide layer of 75% Gd and 25% Mg", "family": "dipole layers between amorphous silica and largely crystalline hafnia", "design": {"dopant": "Gd", "codopant": "Mg", "share": 25}, "added_cations_1e14_per_cm2": {"Gd": 5.44, "Mg": 1.81}, "method": "Learned potentials made this structure. NEP89 quenched the two films, and PET-MAD relaxed them, and then, with every mass set to 25 u, melted the middle of the stack at 5000 K, held it at 3200 K for 4.5 ps, cooled it to 1400 K in 9 ps and then to 100 K, and relaxed it. r²SCAN in VASP at 420 eV (PAW, Γ point, dipole correction) then relaxed it for up to 12 steps, towards 0.12 eV/Å. Atoms tagged 0 stayed where the potentials put them, and those tagged 2 moved as one body. A threshold shift is the vacuum step of a blank, which is the same stack with a layer of HfO₂, less this stack's. The learned potential is poor for open 4f shells, so it melted Y in place of Gd, and only the DFT relaxation tells the two apart. There Gd is trivalent, with its 4f electrons held in the core, so their levels are left out of the gap. Our DFT code has no PAW file of Eu, Gd or Yb with 4f in the core, so VASP calculated these cells. The undoped ones are our DFT code's.", "check_against_measurements": "This method missed its check: for six elements, differences between mean shifts were 0.32 V off, where 0.25 was allowed and predicting no change gives 0.44. That supports a large change's direction, and not its size. The other quantities are unchecked. Measured with Gd alone, in other stacks: about −0.35 V from a cap of unknown dose, though +0.11 V without the gate's silicon overlayer (Caraveo-Frescas et al., Applied Physics Letters, 2012).", "limits": "There is no silicon channel, gate metal or fixed charge, and the layer was put at the interface by hand. The potentials have no explicit long-range electrostatics. PET-MAD's energies favour large dipoles more than r²SCAN's do, so it probably exaggerates differences between layers. The slab's free faces can set its gap. The melt's height is fixed by an assumed volume for each oxide, which the added thickness mostly repeats.", "note": "This is one small glass. Its step scatters from glass to glass by 0.6 to 1.2 V, depending on the layer, so only the mean of many is a prediction. A state's shares are of its weight inside VASP's PAW spheres, and another division would give other shares.", "zero_of_the_shifts": "The blank only adds HfO₂ to HfO₂, which should shift nothing, yet its vacuum step lies 0.26 ± 0.05 V from that of the stack with no layer, for an unknown cause. So the zero of these shifts is unsure by about that much, and those from the blank were mostly more negative than the measured ones.", "threshold_shift_of_all_cells_V": {"mean": -0.456, "standard_error": 0.075, "cells": 126, "mean_from_the_stack_with_no_layer": -0.186}, "r2SCAN": {"vacuum_step_hafnia_less_silica_eV": -1.058, "slab_gap_eV": 4.08, "highest_filled_state_shares": {"Si": 0.01, "O": 0.94, "Hf": 0.01, "Gd": 0.04, "Mg": 0.0}, "lowest_empty_state_shares": {"Si": 0.0, "O": 0.13, "Hf": 0.86, "Gd": 0.0, "Mg": 0.0}, "threshold_shift_V": -0.47, "largest_force_left_eV_per_angstrom": 0.257, "dopants": {"Gd": {"effective_coordination_number": 5.4, "oxygen_bond_angstrom": 2.308, "share_of_its_oxygens_on_Si": 0.44, "share_of_its_oxygens_on_Hf": 0.56}, "Mg": {"effective_coordination_number": 4.1, "oxygen_bond_angstrom": 1.983, "share_of_its_oxygens_on_Si": 0.88, "share_of_its_oxygens_on_Hf": 0.0}}, "Si_O_Si_bridges": 41, "oxygens_on_one_Si": 14, "O_O_bonds": 0}, "structure_from_the_learned_potentials": {"cell_angstrom": [10.5, 10.5, 29.0], "elements": "Si O O O O O O O O O Si O Si O O Si Si Si O O O O Si O O O O O Si O O Si O O O Si Si O O O O O O O O Si O Si O O Si Si Si O Si Si Si Si O O Si O O Si O O O Si O O Si O O O Hf Hf Hf O O Hf Hf O O O O Hf O O O Hf O O Hf O O O Hf O O Hf Hf Hf O Hf O O O O Hf O Hf O O O Hf Hf O O O O Hf O Hf O Hf O O O O Hf O O O O O O O Hf O O O O Hf Hf O O O O Gd Gd O Mg O Gd O O Gd O Gd Mg O Gd O", "tags": "1011111110001011000010010010010011111100010010001011111110001100110001112112111111112222111212121212212112212222211121222121221212221121112112221111111111111111111", "positions_angstrom": [[6.542, 3.964, 11.701], [1.604, 3.578, 8.647], [8.982, 1.59, 9.707], [0.221, 3.025, 10.859], [8.01, 2.896, 14.655], [8.114, 9.622, 9.82], [6.999, 0.257, 11.929], [5.807, 4.541, 10.355], [5.282, 9.102, 10.277], [5.848, 6.997, 9.01], [1.526, 3.075, 7.114], [8.261, 9.441, 5.383], [9.3, 2.327, 11.08], [1.726, 1.472, 7.049], [10.15, 6.423, 11.62], [0.95, 5.637, 12.418], [8.939, 3.014, 6.029], [4.393, 4.19, 7.056], [9.164, 0.213, 7.506], [5.529, 4.785, 5.998], [3.55, 0.396, 10.867], [5.599, 0.946, 6.212], [9.341, 0.075, 5.888], [8.957, 8.916, 12.261], [7.541, 5.536, 7.567], [2.897, 3.779, 6.451], [1.795, 10.046, 12.896], [0.413, 10.182, 5.627], [8.28, 0.438, 8.827], [1.738, 6.705, 13.289], [4.138, 5.215, 8.289], [7.196, 8.347, 6.015], [10.236, 5.113, 9.341], [5.794, 2.689, 12.414], [0.499, 10.12, 10.281], [9.932, 3.312, 17.562], [1.218, 9.047, 9.408], [3.812, 1.051, 13.426], [1.435, 9.415, 7.867], [3.192, 10.084, 5.978], [8.231, 4.339, 5.326], [9.526, 1.494, 12.493], [5.116, 2.912, 7.752], [6.744, 0.899, 8.541], [8.354, 6.794, 9.815], [7.1, 5.345, 6.008], [7.702, 2.66, 7.053], [7.386, 6.855, 8.511], [2.775, 8.708, 9.814], [7.171, 6.848, 5.328], [0.897, 4.158, 9.954], [4.963, 5.781, 9.65], [3.275, 10.339, 12.416], [8.034, 3.336, 11.39], [3.971, 9.808, 9.703], [9.952, 6.552, 9.984], [7.657, 9.455, 11.394], [1.708, 10.411, 6.61], [7.702, 8.119, 7.545], [9.097, 1.572, 5.237], [5.057, 2.032, 13.782], [4.75, 3.37, 14.64], [4.488, 10.1, 8.207], [6.295, 1.896, 7.35], [0.409, 7.629, 9.36], [9.538, 4.683, 16.73], [5.653, 8.899, 6.033], [4.717, 10.113, 6.598], [10.487, 3.394, 6.54], [1.735, 5.018, 11.079], [5.042, 8.086, 11.492], [4.437, 6.63, 10.99], [4.742, 5.975, 23.762], [1.566, 6.001, 19.774], [5.281, 5.928, 18.036], [6.181, 9.478, 22.236], [0.296, 6.071, 17.727], [7.701, 6.743, 14.888], [3.563, 2.332, 19.815], [5.221, 9.53, 18.039], [2.523, 8.015, 19.6], [1.068, 2.438, 20.169], [6.356, 2.776, 20.143], [10.16, 7.483, 16.259], [2.3, 5.977, 23.711], [0.93, 2.477, 22.23], [9.992, 9.476, 23.762], [5.066, 0.728, 21.944], [3.681, 2.174, 17.085], [5.117, 2.615, 18.566], [6.976, 7.05, 17.754], [10.315, 7.727, 21.948], [2.522, 0.756, 16.143], [5.067, 7.726, 21.949], [1.329, 7.981, 18.004], [10.316, 4.228, 21.946], [0.086, 9.504, 17.3], [2.3, 2.477, 23.704], [3.853, 9.861, 16.572], [8.846, 4.225, 23.339], [6.183, 2.476, 22.241], [7.733, 4.268, 19.637], [9.992, 5.976, 23.762], [7.78, 7.617, 19.604], [1.787, 2.449, 15.193], [5.066, 4.225, 21.948], [2.342, 0.724, 21.749], [9.746, 2.044, 16.588], [0.931, 5.977, 22.236], [2.3, 9.48, 23.709], [3.594, 4.224, 23.336], [7.551, 2.479, 23.718], [7.594, 4.222, 21.755], [3.624, 9.842, 19.42], [2.248, 4.004, 19.654], [8.07, 8.072, 16.364], [7.594, 0.732, 21.755], [1.351, 0.57, 17.836], [7.593, 7.726, 21.754], [4.741, 9.476, 23.76], [3.594, 0.725, 23.334], [6.023, 0.958, 17.942], [6.18, 5.975, 22.238], [4.943, 5.592, 16.133], [3.595, 7.725, 23.338], [7.551, 9.48, 23.709], [6.382, 9.06, 19.776], [2.344, 4.228, 21.75], [1.154, 9.501, 20.141], [8.845, 7.726, 23.338], [9.994, 2.475, 23.759], [10.315, 0.726, 21.944], [6.405, 5.952, 20.035], [6.492, 4.107, 17.896], [4.741, 2.474, 23.763], [9.083, 5.91, 19.28], [1.231, 9.711, 15.645], [2.206, 0.757, 19.695], [7.551, 5.978, 23.711], [9.066, 3.045, 18.887], [9.026, 9.899, 16.026], [2.343, 7.726, 21.754], [0.931, 9.477, 22.234], [8.846, 0.726, 23.339], [6.563, 9.354, 16.5], [6.169, 1.116, 14.512], [1.823, 5.844, 16.39], [4.184, 7.54, 18.487], [10.238, 2.841, 14.461], [3.115, 4.052, 16.063], [3.836, 4.503, 18.451], [7.544, 1.604, 13.117], [0.956, 3.913, 18.024], [7.498, 0.958, 16.252], [0.15, 4.608, 13.352], [6.795, 5.126, 12.809], [8.261, 6.843, 12.835], [6.67, 8.045, 11.877], [1.794, 7.655, 15.191], [0.057, 10.152, 12.111], [4.149, 8.896, 12.59], [6.696, 4.662, 15.098], [9.004, 8.644, 18.361]]}, "structure_after_r2SCAN": {"cell_angstrom": [10.5, 10.5, 29.0], "elements": "Si O O O O O O O O O Si O Si O O Si Si Si O O O O Si O O O O O Si O O Si O O O Si Si O O O O O O O O Si O Si O O Si Si Si O Si Si Si Si O O Si O O Si O O O Si O O Si O O O Hf Hf Hf O O Hf Hf O O O O Hf O O O Hf O O Hf O O O Hf O O Hf Hf Hf O Hf O O O O Hf O Hf O O O Hf Hf O O O O Hf O Hf O Hf O O O O Hf O O O O O O O Hf O O O O Hf Hf O O O O Gd Gd O Mg O Gd O O Gd O Gd Mg O Gd O", "tags": "1011111110001011000010010010010011111100010010001011111110001100110001112112111111112222111212121212212112212222211121222121221212221121112112221111111111111111111", "positions_angstrom": [[6.555, 3.902, 11.539], [1.604, 3.578, 8.647], [9.095, 1.562, 9.625], [0.287, 2.918, 10.932], [7.762, 2.922, 14.379], [8.136, 9.616, 9.806], [6.884, 0.153, 11.842], [5.855, 4.495, 10.192], [5.258, 9.037, 10.253], [5.848, 6.997, 9.01], [1.526, 3.075, 7.114], [8.261, 9.441, 5.383], [9.327, 2.247, 11.031], [1.726, 1.472, 7.049], [10.491, 6.82, 11.384], [1.022, 5.831, 12.293], [8.939, 3.014, 6.029], [4.393, 4.19, 7.056], [9.164, 0.213, 7.506], [5.529, 4.785, 5.998], [3.45, 0.27, 10.774], [5.599, 0.946, 6.212], [9.341, 0.075, 5.888], [8.914, 8.885, 12.288], [7.541, 5.536, 7.567], [2.897, 3.779, 6.451], [1.853, 10.059, 12.985], [0.413, 10.182, 5.627], [8.28, 0.438, 8.827], [2.005, 6.619, 13.243], [4.138, 5.215, 8.289], [7.196, 8.347, 6.015], [10.154, 4.979, 9.492], [5.721, 2.647, 12.179], [0.504, 9.714, 10.394], [9.626, 3.281, 17.112], [1.232, 8.832, 9.33], [3.731, 1.096, 13.269], [1.435, 9.415, 7.867], [3.192, 10.084, 5.978], [8.231, 4.339, 5.326], [9.45, 1.396, 12.426], [5.116, 2.912, 7.752], [6.744, 0.899, 8.541], [8.413, 6.795, 9.781], [7.1, 5.345, 6.008], [7.702, 2.66, 7.053], [7.386, 6.855, 8.511], [2.807, 8.505, 9.691], [7.171, 6.848, 5.328], [0.907, 4.077, 10.001], [4.972, 5.762, 9.624], [3.29, 10.291, 12.345], [8.05, 3.251, 11.276], [3.938, 9.679, 9.648], [10.03, 6.55, 9.827], [7.646, 9.379, 11.37], [1.708, 10.411, 6.61], [7.702, 8.119, 7.545], [9.097, 1.572, 5.237], [4.988, 2.076, 13.573], [4.642, 3.43, 14.373], [4.488, 10.1, 8.207], [6.295, 1.896, 7.35], [0.457, 7.433, 8.903], [9.242, 4.606, 16.187], [5.653, 8.899, 6.033], [4.717, 10.113, 6.598], [10.487, 3.394, 6.54], [1.766, 4.954, 11.081], [5.081, 8.016, 11.473], [4.46, 6.557, 10.994], [4.377, 5.971, 23.197], [1.207, 5.997, 19.277], [4.898, 5.965, 17.562], [5.816, 9.474, 21.67], [-0.021, 6.073, 17.212], [7.39, 6.799, 14.534], [3.178, 2.325, 19.261], [4.892, 9.559, 17.596], [2.177, 8.035, 19.1], [0.706, 2.43, 19.616], [5.96, 2.809, 19.585], [9.648, 7.42, 16.024], [1.935, 5.973, 23.146], [0.565, 2.473, 21.665], [9.628, 9.473, 23.197], [4.701, 0.724, 21.379], [3.345, 2.025, 16.53], [4.708, 2.624, 18.035], [6.61, 7.051, 17.271], [9.95, 7.723, 21.382], [2.203, 0.636, 15.465], [4.702, 7.722, 21.383], [1.085, 7.932, 17.47], [9.951, 4.224, 21.381], [-0.206, 9.429, 16.833], [1.935, 2.473, 23.138], [3.496, 9.644, 15.976], [8.482, 4.221, 22.774], [5.819, 2.473, 21.675], [7.334, 4.284, 19.101], [9.628, 5.972, 23.196], [7.447, 7.619, 19.084], [1.487, 2.408, 14.667], [4.701, 4.222, 21.382], [1.977, 0.72, 21.183], [9.564, 1.989, 16.169], [0.566, 5.974, 21.671], [1.935, 9.476, 23.143], [3.229, 4.22, 22.771], [7.186, 2.475, 23.153], [7.229, 4.218, 21.19], [3.244, 9.849, 18.886], [1.895, 4.002, 19.129], [7.719, 8.137, 15.935], [7.229, 0.728, 21.19], [1.095, 0.505, 17.236], [7.228, 7.722, 21.189], [4.376, 9.472, 23.194], [3.229, 0.721, 22.768], [5.616, 0.949, 17.573], [5.816, 5.971, 21.672], [4.5, 5.833, 15.656], [3.23, 7.721, 22.772], [7.186, 9.476, 23.143], [5.987, 9.036, 19.28], [1.979, 4.224, 21.184], [0.787, 9.504, 19.572], [8.48, 7.722, 22.773], [9.63, 2.471, 23.194], [9.95, 0.722, 21.379], [6.008, 5.929, 19.509], [6.104, 4.132, 17.321], [4.377, 2.47, 23.197], [8.672, 5.896, 18.777], [0.949, 9.458, 15.218], [1.828, 0.758, 19.109], [7.186, 5.974, 23.145], [8.637, 3.017, 18.349], [8.753, 9.899, 15.595], [1.978, 7.722, 21.188], [0.566, 9.473, 21.669], [8.482, 0.722, 22.773], [6.256, 9.444, 16.158], [6.025, 1.107, 14.317], [1.531, 5.824, 15.997], [3.804, 7.551, 17.976], [9.953, 3.102, 14.136], [2.804, 4.025, 15.565], [3.484, 4.482, 17.911], [7.452, 1.512, 12.961], [0.623, 3.888, 17.546], [7.338, 1.027, 16.053], [-0.184, 5.044, 13.084], [6.804, 5.077, 12.606], [8.443, 6.672, 12.657], [6.706, 7.951, 11.788], [2.381, 7.726, 15.151], [0.062, 9.998, 12.216], [4.167, 8.858, 12.558], [6.528, 4.744, 14.915], [8.639, 8.749, 17.987]]}, "run_times": ["melt and quench of 2 cells with the learned potential PET-MAD, 64 runs (163 atoms): 2,871 to 4,697 s each on 4 vCPUs (AMD EPYC).", "r²SCAN relaxation in VASP, 126 runs (163 atoms): 988 to 4,144 s each on 16 vCPUs (AMD EPYC, Intel Xeon).", "HSE06 single point in VASP, 4 runs (163 atoms): 1,244 to 1,640 s each on 16 vCPUs (AMD EPYC, Intel Xeon)."]}